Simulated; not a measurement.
{"formula": "C13H13NO2S", "space_group": "P-1", "property": "Bader charges", "method": {"name": "r²SCAN+rVV10, with Bader's analysis of the density", "program": "our DFT code", "known_error": "In our tests on over 100 crystals, our DFT code's and VASP's mean charges of an element differed by 0.01 e in the median, and by about 0.3 e at most, in perchlorates, where our DFT code's match a calculation with all the electrons."}, "notes": ["Sites are numbered by element in the order of the structure's list, and are given only where an element's atoms differ by 0.05 e or more.", "A Bader charge is not an oxidation state: in a salt it's usually smaller, and in an alloy it also counts how the atoms share the space.", "Our own script averages the atoms' charges, and gives any maximum of the density on a bond between two like atoms of a non-metal or metalloid to those atoms.", "The remaining notes are on the crystal's structure and ground state.", "In a crystal of molecules, the gap in r²SCAN+rVV10 was typically 35 to 45% narrower than by G₀W₀ in our tests."], "structure": {"cell": {"a": 7.158, "b": 8.218, "c": 10.271, "alpha": 104.56, "beta": 99.14, "gamma": 93.18}, "sites": [["C", "2i", 0.0662, 0.1785, 0.3538], ["C", "2i", 0.1769, 0.7668, 0.971], ["C", "2i", 0.1792, 0.8118, 0.1111], ["C", "2i", 0.193, 0.9136, 0.3924], ["C", "2i", 0.2059, 0.7509, 0.3338], ["C", "2i", 0.1992, 0.0444, 0.3139], ["C", "2i", 0.2154, 0.6042, 0.9099], ["C", "2i", 0.2151, 0.6955, 0.1898], ["C", "2i", 0.2512, 0.4867, 0.9866], ["C", "2i", 0.2506, 0.5319, 0.126], ["C", "2i", 0.2793, 0.3165, 0.7727], ["C", "2i", 0.3179, 0.1884, 0.9661], ["C", "2i", 0.4032, 0.1239, 0.335], ["H", "2i", 0.0812, 0.8776, 0.6705], ["H", "2i", 0.0807, 0.2754, 0.2993], ["H", "2i", 0.1022, 0.2375, 0.4636], ["H", "2i", 0.1439, 0.8576, 0.9127], ["H", "2i", 0.19, 0.9609, 0.5002], ["H", "2i", 0.196, 0.1551, 1.0092], ["H", "2i", 0.2095, 0.6576, 0.3923], ["H", "2i", 0.2764, 0.4415, 0.1861], ["H", "2i", 0.3407, 0.0826, 0.8842], ["H", "2i", 0.41, 0.2205, 0.279], ["H", "2i", 0.4446, 0.2202, 0.0457], ["H", "2i", 0.4529, 0.1829, 0.4438], ["H", "2i", 0.497, 0.0275, 0.3017], ["O", "2i", 0.1311, 0.9685, 0.1675], ["O", "2i", 0.304, 0.1923, 0.6862], ["N", "2i", 0.2836, 0.3301, 0.9086], ["S", "2i", 0.2299, 0.5155, 0.7395]], "relaxed_in": "r²SCAN+rVV10", "starting_structure": "a measured one from the Crystallography Open Database"}, "values": {"mean_charges_e": {"C": 0.22, "H": 0.05, "O": -1.19, "N": -1.32, "S": 0.15}, "charges_of_unlike_sites_e": {"C1": -0.02, "C2": 0.02, "C3": 0.53, "C4": -0.06, "C5": -0.03, "C6": 0.48, "C7": -0.2, "C8": 0.02, "C9": 0.42, "C10": 0.0, "C11": 1.45, "C12": 0.33, "C13": -0.04, "H1": 0.02, "H2": 0.0, "H3": 0.05, "H4": 0.09, "H5": 0.1, "H6": 0.07, "H7": 0.04, "H8": 0.05, "H9": 0.07, "H10": 0.0, "H11": 0.05, "H12": 0.05, "H13": 0.05, "O1": -1.14, "O2": -1.23}, "mean_basin_volumes_Å3": {"C": 9.1, "H": 6.6, "O": 15.5, "N": 10.8, "S": 27.5}}, "ground_state": {"method": "r²SCAN+rVV10", "program": "our DFT code", "energy_above_hull_meV_per_atom": 177, "magnetic_order": "none"}, "notes_on_the_results": {"notes": ["The basins leave out 5% of the cell, where the density is under 0.001 electrons per bohr³.", "The remaining notes are on the crystal's structure and ground state.", "Its volume ends 7% smaller than in the measured structure from which it began. The calculation leaves out thermal and zero-point expansion."]}, "run_times": {"this_property": ["Our DFT code, r²SCAN+rVV10 single point with Bader charges (60 atoms, 84 k-points): 37 s on 16 vCPUs (Intel Xeon)."]}}